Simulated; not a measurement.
{"formula": "Ba3MgIr2O9", "space_group": "P6_3/mmc", "property": "a calculation that gave no result", "of": {"calculation": "the electrons' response", "settings": {"functional": "hse06"}}, "method": {"name": "the electrons' response in HSE06, for the crystal as relaxed in r²SCAN", "program": "dft"}, "notes": ["The remaining notes are on the crystal's structure and ground state.", "Without a U, r²SCAN can turn an insulating oxide or halide with moments into a metal.", "The magnetic orders were compared without spin–orbit coupling, which is strong on Ir, and can change which is lowest.", "r²SCAN can give a metal moments that are too large, or that the real one lacks, and can choose the wrong order."], "caution": "The crystal's structure or ground state is in some doubt; see the notes after the results.", "structure": {"cell": {"a": 5.759, "c": 14.18}, "sites": [["Ba", "2b", 0, 0, 0.25], ["Ba", "4f", "1/3", "2/3", 0.0849], ["Mg", "2a", 0, 0, 0], ["Ir", "4f", "1/3", "2/3", 0.6602], ["O", "6h", 0.5099, 0.0198, 0.25], ["O", "12k", 0.1728, 0.3456, 0.5832]], "relaxed_in": "r²SCAN", "starting_structure": "a calculated one from the Materials Project"}, "ground_state": {"method": "r²SCAN", "program": "dft", "energy_above_hull_meV_per_atom": 6, "magnetic_order": "antiferromagnetic"}, "notes_on_the_results": {"notes": ["It was stopped before it finished.", "The remaining notes are on the crystal's structure and ground state.", "By the formula's charges, its Ir has four 5d electrons, and in an octahedron spin–orbit coupling usually leaves such an ion with no moment (J = 0). So the real crystal may well have no moments on Ir, and no order of them. In our tests K₂OsBr₆ and Ba₂YIrO₆ kept their moments even with the coupling, though both are really non-magnetic (Warzanowski et al., doi:10.1103/PhysRevB.108.125120, 2023; and Hammerath et al., arXiv:1707.06027, 2017).", "Spin–orbit coupling takes the ground state's largest spin moment from 0.34 to 0.23 μB."]}, "run_times": {"this_calculation": ["HSE06 single point (60 atoms, 12 k-points, spin-polarised): 3.5 min on 16 vCPUs (AMD EPYC).", "HSE06 DFPT permittivity and Born charges with their ground state, unfinished (60 atoms, 12 k-points, spin-polarised): 10 h on 32 vCPUs (AMD EPYC).", "Together these used 321 vCPU-hours."]}}